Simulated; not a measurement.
{"formula": "SnO", "space_group": "Cmce", "property": "point defect", "of": {"defect": "O vacancy"}, "method": {"name": "r²SCAN+rVV10 supercell at one k-point, searched from several starting structures in PBEsol, corrected for its size, and set against HSE06's band edges", "program": "VASP 6.6.1, with our DFT code for the band edges and the permittivity, and pydefect 0.10.1 for the correction", "known_error": "Seven anion vacancies' levels were 0.6 eV from measured ones on average; formation energies were 0.5 eV off for Schottky and Frenkel pairs, nearly all in halides, and a like calculation of neutral oxygen vacancies was 0.8 eV off."}, "notes": ["The remaining notes are on the crystal's structure and ground state.", "The gap in r²SCAN+rVV10 is typically 20 to 30% too narrow, by our tests."], "caution": "Some of these results are doubtful; see the notes after them.", "structure": {"cell": {"a": 4.509, "b": 5.162, "c": 12.143}, "sites": [["Sn", "8f", 0, 0.1799, 0.1142], ["O", "8f", 0, 0.221, 0.9392]], "relaxed_in": "r²SCAN+rVV10", "starting_structure": "a calculated one from the Materials Project"}, "values": {"stable_charges": null, "transition_levels": null, "formation_energy_with_fermi_level_at_valence_band_top_eV": null, "formation_energy_with_fermi_level_in_mid_gap_eV": null}, "ground_state": {"method": "r²SCAN+rVV10", "program": "our DFT code", "energy_above_hull_meV_per_atom": 191, "magnetic_order": "none"}, "notes_on_the_results": {"notes": ["By its imaginary polar vibration the perfect crystal would distort at 0 K, and these numbers are for the undistorted form.", "Charges from +2 to 0 were calculated, in a supercell of 64 atoms whose images lie 10.3 Å apart. There, at one mean-value k-point, away from Γ, VASP relaxed eight defect structures with PBEsol, and then, with r²SCAN+rVV10, the best at each charge that the defect held. A relaxation stops, often at its first step in the second functional, once it is predicted to gain under 4 meV more in the first or 8 meV in the second, and that gain is counted. One that runs out of steps may have up to 50 meV left. The size correction (after Kumagai and Oba) uses a static permittivity taken as 11 to over 200 by axis. In our DFT code's perturbation theory with r²SCAN a polar vibration is imaginary, at 56i cm⁻¹, so the crystal has no static permittivity of its own, and that vibration is taken as real and very soft. Of two sites it is on the one that is lowest at a charge of +2, by 0.02 eV in PBEsol. Its other charges were started only there, and on another site its levels may differ.", "The band edges are HSE06's, by our DFT code, 2.1 eV apart. Aligned by the mean electrostatic potential, HSE06's valence-band top lies 0.34 eV below r²SCAN+rVV10's, and its conduction-band bottom 0.13 eV above r²SCAN+rVV10's, whose gap is 1.63 eV with the supercell's settings. These values leave out spin–orbit coupling, which hardly changes the ground state's gap. Unless it is said below, a deep level stays put while those edges move, so its depth changes by that edge's shift.", "The defect's levels aren't settled, since at a charge of +2, +1 and 0 the whole cell rearranged. Started from the same rearrangement, the perfect supercell falls by 0.74 eV in PBEsol, so at the search's rough settings the crystal itself isn't stable.", "These further numbers aren't settled. States at a charge of +2, +1 and 0 aren't counted, since the whole cell rearranged. If they are counted, then by r²SCAN+rVV10's own states, at +2, +1 and 0, (+2/+1) lies 0.95 eV below the conduction-band bottom, and (+1/0) lies 0.71 eV below the conduction-band bottom. A rearranged cell's energy may include the 0.74 eV that the perfect supercell gains too. The formation energy in mid-gap is then −1.24 eV, under the conditions of growth that favour the defect most.", "The remaining notes are on the crystal's structure and ground state.", "The crystal's relaxation began in space group Cmc2_1 with 8 atoms in the primitive cell, and ended within 0.03 Å of the higher symmetry of space group Cmce.", "Another structure of this formula, a measured one (COD 1100021) in space group P4/nmm, lies 152 meV per atom below the crystal."]}, "run_times": {"this_property": ["Our DFT code, r²SCAN single point, 2 runs (8 atoms): 7 s (256 k-points) and 11 s (72 k-points) on 4 vCPUs.", "Our DFT code, r²SCAN single point with band energies, 4 runs (8 atoms): from 5 s (72 k-points, bands at 17 k-points) to 28 s (72 k-points, bands at 53 k-points) on 4 vCPUs, summing to 61 s.", "Our DFT code, HSE06 single point with band energies (8 atoms, 98 k-points, bands at 5 k-points): 46 s on 16 vCPUs (Intel Xeon).", "Our DFT code, r²SCAN DFPT Γ-point phonons, permittivity and Born charges with their ground state (8 atoms, 128 k-points, further k-points of its own for the field's response): 2.2 min on 4 vCPUs (Intel Xeon 6975P-C).", "pydefect, finite-size charge corrections, 7 runs: 3 to 5 s each on 4 vCPUs, summing to 23 s.", "Its runs, timed or not, include those on the perfect crystal, and any on an element, but not those behind its hull of competing phases."]}}